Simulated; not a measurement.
{"formula": "PuNi5", "space_group": "P6/mmm", "property": "surface energy and work function", "of": {"face": "(0 0 0 1)", "terminations": ["PuNi2, with 3 Ni at 1.96 Å beneath it as cut", "3 Ni, with PuNi2 at 1.96 Å beneath it as cut"]}, "method": {"name": "r²SCAN on a slab", "program": "dft", "known_error": "In our r²SCAN tests on four faces of Fe and Ni, work functions were 0.25 to 1.0 eV too low, and Fe's mean surface energy matched measurement; other magnets' are untested."}, "notes": ["The slab was started in the crystal's magnetic order, and no other was tried at the face.", "Its f electrons can settle in other orbitals than the crystal's, which isn't checked directly. In our tests that moved a metal's surface energy by about 0.1 J/m², and made an oxide's far too high.", "The surface stress is rough: in our test on one face of a metal, it went from 0.8 to 1.9 N/m with the mesh and the thickness.", "The moments are sizes, for each element's outermost atoms, however deep those lie. Each is within a sphere whose radius is about 0.4 of its atom's shortest bond, so a change in that bond at the face changes the value by that alone.", "The cut breaks 29.4 Ni–Ni (2.41 Å) and 29.4 Pu–Ni (3.12 Å) bonds per nm², for the two new faces together.", "The slab's two sides differ, so its energy and stress are their means, and any pair of numbers is in the order of the terminations.", "The slab is bare and stoichiometric. A learned potential (PET-OMat) chose its cut and starting positions, from which r²SCAN relaxed it, with its middle held. A reconstruction may have been missed, and no other thickness was tried.", "The values leave out spin–orbit coupling.", "The remaining notes are on the crystal's structure and ground state.", "A partly filled 5f shell has several states in r²SCAN, and a calculation can end in one that is up to 0.1 eV per atom above the lowest, with another gap and another ranking of the magnetic orders. In our tests, r²SCAN's volumes for metals with moments on plutonium ran from 6% too small to 10% too large.", "The ground state's moments on plutonium are the spins alone, without the orbital moments that spin–orbit coupling brings. The real moments on plutonium, and their order, may be quite different, and in many such metals they vanish.", "DFT can miss strong correlation in the 5f bands of plutonium, so the real states at the Fermi level may be quite different.", "r²SCAN can give a metal moments that are too large, or that the real one lacks, and can choose the wrong order."], "caution": "Some of these results are doubtful; see the notes after them.", "structure": {"cell": {"a": 4.858, "c": 3.911}, "sites": [["Pu", "1a", 0, 0, 0], ["Ni", "2c", "1/3", "2/3", 0], ["Ni", "3g", 0.5, 0, 0.5]], "relaxed_in": "r²SCAN", "starting_structure": "a measured one from the Crystallography Open Database", "slab": {"atoms": 18, "thickness_A": 11.7, "surface_cell": {"a": 4.86, "b": 4.86, "gamma": 120.0}}}, "values": {"mean_surface_energy_J_per_m2": 2.25, "work_function_eV": [4.02, 4.73], "mean_tensile_surface_stress_averaged_over_directions_N_per_m": 1.3, "outer_atoms_move_out_from_slab_middle_A": [{"Pu": -0.04, "Ni": -0.01}, {"Ni": -0.05}], "moment_within_spheres_of_topmost_atoms_μB": [{"Pu": 4.81, "Ni": 0.45}, {"Pu": 4.66, "Ni": 0.7}], "their_moment_within_spheres_in_the_crystal_μB": [{"Pu": 4.63, "Ni": 0.48}, {"Pu": 4.63, "Ni": 0.55}]}, "ground_state": {"method": "r²SCAN", "program": "dft", "energy_above_hull_meV_per_atom": 0, "magnetic_order": "ferrimagnetic"}, "notes_on_the_results": {"notes": ["The final run leaves forces of up to 0.28 eV/Å, so the slab isn't fully relaxed.", "The final run lies 0.03 J/m² above the end of the relaxation, so it may be in another state of its spins or orbitals, in which the atoms weren't relaxed."]}, "run_times": {"this_property": ["The learned potential PET-OMat, screening and relaxations of candidate slabs, 3 runs (at most 96 atoms): from 37 s (1 face) to 2.4 min (12 faces) on 16 vCPUs (Intel Xeon), summing to 3.7 min.", "r²SCAN relaxation in a fixed cell, 2 runs (18 atoms, spin-polarised, cell with vacuum): 2.6 min (64 k-points, 4 steps) and 25 min (80 k-points, 5 steps) on 16 vCPUs (Intel Xeon).", "r²SCAN relaxation in a fixed cell, 2 runs (spin-polarised, cell with vacuum, 6 steps): 67 min (24 atoms, 64 k-points) and 4.7 h (48 atoms, 24 k-points) on 32 vCPUs.", "r²SCAN single point, with its SCF unconverged, 2 runs (spin-polarised, cell with vacuum): 16 min (18 atoms, 168 k-points) and 26 min (24 atoms, 144 k-points) on 16 vCPUs.", "r²SCAN single point, with its SCF unconverged, 2 runs (48 atoms, 54 k-points, spin-polarised, cell with vacuum): 36 to 67 min each on 32 vCPUs (AMD EPYC).", "r²SCAN single point, 2 runs (spin-polarised, cell with vacuum): 53 min (24 atoms, 144 k-points) and 69 min (18 atoms, 168 k-points) on 32 vCPUs (Intel Xeon).", "r²SCAN single point, 2 runs (6 atoms, spin-polarised): 2.0 min (2,448 k-points) and 6.4 min (2,688 k-points) on 4 vCPUs (Intel Xeon).", "r²SCAN single point, 2 runs (spin-polarised): 2.5 min (6 atoms, 3,312 k-points) and 5.7 min (18 atoms, 144 k-points, cell with vacuum) on 16 vCPUs.", "r²SCAN relaxation in a fixed cell, with its SCF unconverged, 4 runs (spin-polarised, cell with vacuum): from 33 min (24 atoms, 64 k-points, 4 steps) to 2.0 h (48 atoms, 32 k-points) on 16 vCPUs, summing to 4.8 h.", "r²SCAN relaxation in a fixed cell, out of memory (48 atoms, 32 k-points, spin-polarised, cell with vacuum): 8 s on 32 vCPUs (AMD EPYC).", "r²SCAN single point, out of memory (48 atoms, 54 k-points, spin-polarised, cell with vacuum): 5 s on 32 vCPUs (AMD EPYC).", "Together these used 404 vCPU-hours.", "These runs were for 5 cuts of its faces together."]}}